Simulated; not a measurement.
{"formula": "SiSe2", "space_group": "Ibam", "property": "the band gap in LAK, TASK, mTASK or HLE17, semilocal stand-ins for a hybrid", "method": {"name": "a meta-GGA made for gaps, starting from the crystal as relaxed in r²SCAN+rVV10", "program": "VASP 6.6.1", "settings": {"functional": "mTASK"}, "run_in": "mTASK", "in_general": "Each meta-GGA is self-consistent on the ground state's structure and magnetic order, without spin–orbit coupling. In our tests against measured gaps, mean errors for s–p semiconductors and wide-gap insulators were: TASK +0.1 and −0.5 eV, mTASK +0.4 and +0.5, LAK −0.2 and −2.4, HLE17 −0.3 and −1.7, and r²SCAN −0.6 and −2.5. All were low for oxides with empty d shells, and TASK averaged −0.7 in oxides and fluorides. VASP gives the levels, and our own scripts find the band edges. Any check in GPAW calls Libxc through a wrapper of our own for LAK and HLE17, and makes some of its PAW files afresh."}, "values": {"band_gap_in_mTASK_in_eV": 3.29, "excess_of_the_least_direct_gap_over_the_band_gap_in_mTASK_in_eV": 0.21}, "structure": {"cell": {"a": 5.999, "b": 9.57, "c": 5.849}, "sites": [["Si", "4a", 0, 0, 0.25], ["Se", "8j", 0.2146, 0.1244, 0]], "relaxed_in": "r²SCAN+rVV10", "starting_structure": "a measured one from the Crystallography Open Database"}, "notes_on_the_results": {"notes": ["Band gap in mTASK, by VASP, on the structure that r²SCAN+rVV10 gave: 3.29 eV, indirect, from a point near k = (0.59, 0, 0) to the zone-boundary point k = (0, 1, 0). The least direct gap is 3.50 eV, at the zone-boundary point k = (0, 1, 0). Here k is in the reciprocal axes of the conventional cell.", "Band gap in r²SCAN+rVV10 itself, by our DFT code in the ground state: 2.01 eV, indirect, from a point near k = (0.6, 0, 0) to the zone-boundary point k = (0, 1, 0)."]}, "run_times": {"this_calculation": ["VASP, mTASK ground state and band-edge search (6 atoms, 72 k-points): 95 s on 16 vCPUs (AMD EPYC)."]}}